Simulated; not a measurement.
{"series": "dissociative adsorption, as the site changes (reaction: Ga(CH₃)₃(g) → Ga(CH₃)₂* + CH₃*; crystal: GaAs; face: (001)-β2(2×4); cover of the other sites: none)", "what_changes": "the site", "about": "These values are gathered from the members' own records, and the series may have further members that aren't given here. A pair of members is compared in the methods that have both. The methods disagree on it if two put it in opposite orders, each by more than any stated margin, and it's otherwise too close to tell if one is within that margin. Signs are counted likewise. A percentage is null where the mean size is within the margin. Agreement between methods doesn't show that they're right.", "quantities": [{"quantity": "the adsorption energy, in eV", "methods_and_checks": ["Plane-wave PAW DFT on slabs in the DFT code, with no zero-point terms. A learned potential proposed the structures, r²SCAN+rVV10 converged them, and any other method is a single point on those. This sort of step missed our check against measurements. Against 3 measured activation energies of hydrides' and HCl's sticking on Si(001) and Ge(001), with zero-point terms added and the lowest of our mechanisms for each, r²SCAN+rVV10 was off by 0.33 eV on average (98% of their mean size), and too low in each. On the same structures the error was 0.26 eV (77%) in HSE06-D3(BJ), 0.21 eV (62%) in rev-vdW-DF2, 0.19 eV (57%) in RPBE. An apparent activation energy of sticking is only a rough measure of the saddle's energy from the gas. RPBE has no dispersion term, so can put a state that dispersion binds, as it does a large adsorbed molecule, far too high. The methods' agreement is therefore also counted without it."], "members": [{"member": "at a threefold atom at the trench's edge and the dimer atom that it bears (bare Ga and bare As)", "r²SCAN+rVV10": -0.64, "HSE06-D3(BJ)": -0.79, "rev-vdW-DF2": -0.54, "RPBE": 0.2, "ωB97M-V": -0.66}, {"member": "at the two atoms of one dimer (bare As and bare As)", "note": "Its own record lists a doubt.", "r²SCAN+rVV10": -0.61, "HSE06-D3(BJ)": -0.76, "rev-vdW-DF2": -0.51, "RPBE": 0.2}], "agreement": {"margin": 0.03, "all methods but RPBE": {"on_each_member's_sign": {"agree": 2, "disagree": 0}, "on_each_pair's_order": {"agree": 0, "disagree": 0, "too_close_to_tell": 1}}, "all methods": {"on_each_member's_sign": {"agree": 0, "disagree": 2}, "on_each_pair's_order": {"agree": 0, "disagree": 0, "too_close_to_tell": 1}}, "HSE06-D3(BJ) against r²SCAN+rVV10": {"on_each_member's_sign": {"agree": 2, "disagree": 0}, "on_each_pair's_order": {"agree": 0, "disagree": 0, "too_close_to_tell": 1}, "mean_difference": -0.15, "mean_absolute_difference_as_percent_of_the_mean_size": 24.0, "mean_absolute_difference_in_changes_between_members_as_percent_of_their_mean_size": 0.0}, "rev-vdW-DF2 against r²SCAN+rVV10": {"on_each_member's_sign": {"agree": 2, "disagree": 0}, "on_each_pair's_order": {"agree": 0, "disagree": 0, "too_close_to_tell": 1}, "mean_difference": 0.1, "mean_absolute_difference_as_percent_of_the_mean_size": 16.0, "mean_absolute_difference_in_changes_between_members_as_percent_of_their_mean_size": 0.0}, "RPBE against r²SCAN+rVV10": {"on_each_member's_sign": {"agree": 0, "disagree": 2}, "on_each_pair's_order": {"agree": 0, "disagree": 0, "too_close_to_tell": 1}, "mean_difference": 0.825, "mean_absolute_difference_as_percent_of_the_mean_size": 132.0, "mean_absolute_difference_in_changes_between_members_as_percent_of_their_mean_size": 100.0}}}, {"quantity": "the reaction energy, in eV", "methods_and_checks": ["Plane-wave PAW DFT on slabs in the DFT code, with no zero-point terms. A learned potential proposed the structures, r²SCAN+rVV10 converged them, and any other method is a single point on those. This sort of step missed our check against measurements. Against 3 measured activation energies of hydrides' and HCl's sticking on Si(001) and Ge(001), with zero-point terms added and the lowest of our mechanisms for each, r²SCAN+rVV10 was off by 0.33 eV on average (98% of their mean size), and too low in each. On the same structures the error was 0.26 eV (77%) in HSE06-D3(BJ), 0.21 eV (62%) in rev-vdW-DF2, 0.19 eV (57%) in RPBE. An apparent activation energy of sticking is only a rough measure of the saddle's energy from the gas. RPBE has no dispersion term, so can put a state that dispersion binds, as it does a large adsorbed molecule, far too high. The methods' agreement is therefore also counted without it."], "members": [{"member": "at a threefold atom at the trench's edge and the dimer atom that it bears (bare Ga and bare As)", "r²SCAN+rVV10": -1.53, "HSE06-D3(BJ)": -1.73, "rev-vdW-DF2": -1.24, "RPBE": -0.39, "ωB97M-V": -1.56}, {"member": "at the two atoms of one dimer (bare As and bare As)", "note": "Its own record lists a doubt.", "r²SCAN+rVV10": -1.27, "HSE06-D3(BJ)": -1.46, "rev-vdW-DF2": -1.0, "RPBE": -0.17}], "agreement": {"margin": 0.03, "all methods but RPBE": {"on_each_member's_sign": {"agree": 2, "disagree": 0}, "on_each_pair's_order": {"agree": 1, "disagree": 0}}, "all methods": {"on_each_member's_sign": {"agree": 2, "disagree": 0}, "on_each_pair's_order": {"agree": 1, "disagree": 0}}, "HSE06-D3(BJ) against r²SCAN+rVV10": {"on_each_member's_sign": {"agree": 2, "disagree": 0}, "on_each_pair's_order": {"agree": 1, "disagree": 0}, "mean_difference": -0.195, "mean_absolute_difference_as_percent_of_the_mean_size": 13.9, "mean_absolute_difference_in_changes_between_members_as_percent_of_their_mean_size": 3.8}, "rev-vdW-DF2 against r²SCAN+rVV10": {"on_each_member's_sign": {"agree": 2, "disagree": 0}, "on_each_pair's_order": {"agree": 1, "disagree": 0}, "mean_difference": 0.28, "mean_absolute_difference_as_percent_of_the_mean_size": 20.0, "mean_absolute_difference_in_changes_between_members_as_percent_of_their_mean_size": 7.7}, "RPBE against r²SCAN+rVV10": {"on_each_member's_sign": {"agree": 2, "disagree": 0}, "on_each_pair's_order": {"agree": 1, "disagree": 0}, "mean_difference": 1.12, "mean_absolute_difference_as_percent_of_the_mean_size": 80.0, "mean_absolute_difference_in_changes_between_members_as_percent_of_their_mean_size": 15.4}}}]}